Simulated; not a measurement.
{"formula": "Mg2GeO4", "space_group": "Imma", "property": "point defect", "of": {"defect": "interstitial O"}, "method": {"name": "r²SCAN supercell at one k-point, searched from several starting structures in PBEsol, corrected for its size, and set against HSE06's band edges", "program": "VASP 6.6.1, with our DFT code for the band edges and the permittivity, our DFT code for the search for higher spins, and pydefect 0.10.1 for the correction"}, "notes": ["Charges from +2 to −2 were calculated, in a supercell of 84 atoms whose images lie 10.2 Å apart. There, at one mean-value k-point, away from Γ, VASP relaxed 16 defect structures with PBEsol, and then, with r²SCAN, the best at each charge that the defect held. A relaxation stops, often at its first step in the second functional, once it is predicted to gain under 4 meV more in the first or 8 meV in the second, and that gain is counted. One that runs out of steps may have up to 50 meV left. The size correction (after Kumagai and Oba) uses a static permittivity of 7.1 to 12.8 by axis.", "The remaining notes are on the crystal's structure and ground state.", "The gap in r²SCAN is typically 20 to 30% too narrow, by our tests."], "caution": "Some of these results are doubtful; see the notes after them.", "values": {"host_band_gap_eV": 4.93, "stable_charges": [1, 0, -2], "further_charges_may_be_stable": true, "transition_levels": [{"charges": "+1/0", "above_valence_band_eV": 1.26, "below_conduction_band_eV": 3.67}, {"charges": "0/-2", "above_valence_band_eV": 3.28, "below_conduction_band_eV": 1.64}], "formation_energy_with_fermi_level_at_valence_band_top_eV": {"+1": 1.94, "0": 3.2, "-1": 6.59, "-2": 9.77}, "formation_energy_with_fermi_level_in_mid_gap_eV": 3.2, "growth_for_these_energies": {"favours_the_defect": "most", "chemical_potentials_from_elements_at_0_K_eV": {"O": -1.1}, "in_equilibrium_with": ["the phases into which the crystal would decompose, in its place", "O₂ gas at 1000 K and 1 bar"]}, "opposite_growth": {"chemical_potentials_from_elements_at_0_K_eV": {"O": -2.83}, "in_equilibrium_with": ["the phases into which the crystal would decompose, in its place", "elemental Ge", "solid MgGeO₃ from the Materials Project", "solid Mg₁₄Ge₅O₂₄ from the Materials Project"], "adds_to_formation_energy_eV": 1.73}, "unpaired_electrons": {"+1": 1, "0": 0, "-2": 0}, "capture_of_a_carrier": {"charge_before": -2, "captures": "hole", "zero_phonon_line_eV": 3.18, "relaxation_energy_eV": null, "mean_phonon_energy_meV": null, "huang_rhys_factor": null, "classical_barrier_to_nonradiative_capture_eV": null, "emission_peak_if_radiative_eV": null, "emission_width_at_300_K_eV": null}}, "structure": {"cell": {"a": 5.891, "b": 5.871, "c": 8.355}, "sites": [["Mg", "4c", 0.25, 0.25, 0.25], ["Mg", "4e", 0, 0.25, 0.6396], ["Ge", "4a", 0, 0, 0], ["O", "8h", 0, 0.0141, 0.2208], ["O", "8i", 0.2221, 0.25, 0.0007]], "relaxed_in": "r²SCAN", "starting_structure": "a guess, made by putting other elements into another crystal's structure, and relaxing or resizing it with learned potentials"}, "ground_state": {"method": "r²SCAN", "program": "our DFT code", "energy_above_hull_meV_per_atom": 52, "magnetic_order": "none"}, "notes_on_the_results": {"notes": ["Aligned by the mean electrostatic potential, HSE06's valence-band top lies 0.87 eV below r²SCAN's, and its conduction-band bottom 0.27 eV above r²SCAN's, whose gap is 3.78 eV with the supercell's settings. Unless it is said below, a deep level stays put while those edges move, so its depth changes by that edge's shift.", "The level (0/−2) takes more than one electron at once (negative U), and there the charge −1 lies 0.10 eV higher.", "At a charge of −2, it has 1 Ge at 1.78 Å and 2 Mg at 1.88 Å, and one Ge atom has moved 0.8 Å towards it. At a charge of 0, it has 1 O at 1.51 Å, and one O atom has moved 0.7 Å away from it. At a charge of +1, with one unpaired electron and 73% of the atoms' spin on two O, it has 1 O at 1.36 Å.", "These energies put the crystal 34 meV per atom above its competing phases of other formulas, so it is taken as level with them, which narrows the chemical potentials' range or fixes them. From its element at 0 K, whatever else that would form, it costs 1.10 eV less.", "Where a closed shell's last filled and first empty orbitals lay close in energy and were at least partly localised, our DFT code relaxed it in r²SCAN both without spin and as a triplet. For the charge of +2, where they lay 0.22 eV apart, the triplet was then relaxed in VASP too, and there it lies 0.50 eV lower than the closed shell, and so takes its place. No state with opposed spins and no net moment was sought.", "At a charge of −2 the defect can capture a hole from the valence-band top, which frees 3.18 eV. The energy that the atoms then give to phonons is uncertain, since before they move the captured carrier may lie partly in a band, so it isn't given, and nor is what follows from it. Any error in HSE06's gap passes into these energies. This capture is at the level (−1/−2), 3.18 eV above the valence-band top and 1.75 eV below the conduction-band bottom. That isn't among the levels above, since the state at a charge of −1 seems to miss being stable by 0.10 eV (which isn't settled) where it comes nearest. In that state, with one unpaired electron and 73% of the atoms' spin on two O, it has 1 Ge at 1.84 Å, 2 Mg at 2.12 Å and 2 O at 2.12 Å, and 2 O atoms have moved 0.7 Å away from it. The hole is taken from its band's edge, though by this method it first traps itself in this crystal, by 0.80 eV, which would lower the zero-phonon line by as much.", "This method gives each carrier all of its band edge's move from r²SCAN to HSE06, or none of it, though a carrier may really take a part. Carriers that several atoms near the defect share are given none, which may leave the calculated state too low at a charge of +2 and +1. So the energy at a charge of +2 turns on that, and isn't settled.", "These numbers aren't settled, and are only for information. With the Fermi level at the valence-band top, the formation energy came out at 1.98 eV at a charge of +2.", "O₂ is taken as no richer than at 1000 K and 1 bar, and all else is at 0 K. With the Fermi level less than 0.04 eV below the conduction-band bottom its energy is below zero, so it would form until it had pushed the Fermi level back.", "Each charge's spin was chosen at a k-point that splits degenerate levels, and in PBEsol unless another came close there or a triplet was run as above, so a higher one may be the true one. Only its likeliest places were calculated, so a lower one may have been missed. Only the nearest neighbours are listed, so longer bonds may be left out. HSE06 often makes so wide a gap too narrow, by a few tenths of an eV or, in the widest, by over 2 eV, so levels may lie further from one edge or both than is given, and one just inside the true gap may be missed. The edges' error also passes into the formation energies of charged states, and of those with a shallow or localised carrier.", "The remaining notes are on the crystal's structure and ground state.", "The crystal lies 52 meV per atom above another structure of this formula, a measured one (COD 9010486) in space group Fd-3m."], "on_the_method": {"known_error": "This sort of defect wasn't checked systematically, but donors' levels deeper than 0.1 eV were 0.4 eV from measured ones on average, and anion vacancies' 0.6 eV; formation energies were 0.5 eV off for Schottky and Frenkel pairs, nearly all in halides, and a like calculation of neutral oxygen vacancies was 0.8 eV off."}}, "run_times": {"this_property": ["Our DFT code, r²SCAN single point (14 atoms, 72 k-points): 4 s on 4 vCPUs (AMD EPYC).", "Our DFT code, HSE06 single point with band energies (14 atoms, 48 k-points, bands at 2 k-points): 36 s on 16 vCPUs (AMD EPYC).", "Our DFT code, r²SCAN single point with band energies (14 atoms, 5×5×5 k-mesh, bands at 4 k-points): 5 s on 4 vCPUs (AMD EPYC).", "Our DFT code, r²SCAN DFPT Γ-point phonons, permittivity and Born charges with their ground state (14 atoms, 72 k-points, further k-points of its own for the field's response): 20 s on 16 vCPUs (AMD EPYC).", "pydefect, finite-size charge corrections, 19 runs: 2 to 3 s each on 4 vCPUs, summing to 42 s.", "Our DFT code, r²SCAN relaxation of a supercell's atoms, to compare its spins, 2 runs (85 atoms, 1 k-point): 3.6 min (4 steps) and 9.8 min (spin-polarised, 8 steps) on 4 vCPUs (Intel Xeon).", "Its runs, timed or not, include those on the perfect crystal, and any on an element, but not those behind its hull of competing phases."]}}